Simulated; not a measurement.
{"formula": "Ba6Pd2AgAu", "space_group": "R3", "property": "Mössbauer parameters", "of": {"nucleus": "197Au"}, "method": {"name": "r²SCAN", "program": "dft", "known_error": "Those of linear gold(I) were 11 to 38% too small, and those of square-planar gold(III) up to 1.9 mm/s off, most of all where the measured one is near zero."}, "notes": ["Spin–orbit coupling is left out, which can move the gradients at and beside Au. In our tests it moved some heavy elements' by next to nothing, and Bi's in Bi₂Se₃ by over half.", "The line was fitted to shifts from −1.47 to +2.45 mm/s, so one outside that range may be further off."], "values": {"sites": {"Au": {"isomer_shift_mm_per_s": null, "quadrupole_splitting_mm_per_s": -0.28, "Vzz_1e21_V_per_m2": -2.65, "asymmetry": 0, "Vzz_axis": "along c"}}}, "structure": {"cell": {"a": 8.089, "c": 22.651}, "sites": [["Ba", "9b", 0.0028, 0.3525, 0], ["Ba", "9b", 0.0059, 0.642, 0.5016], ["Pd", "3a", 0, 0, 0.2496], ["Pd", "3a", 0, 0, 0.7473], ["Ag", "3a", 0, 0, 0.4279], ["Au", "3a", 0, 0, 0.9262]], "relaxed_in": "r²SCAN", "starting_structure": "a calculated one from the Alexandria database"}, "ground_state": {"method": "r²SCAN", "program": "dft", "energy_above_hull_meV_per_atom": 48, "magnetic_order": "none"}, "notes_on_the_results": {"notes": ["The parameters are for atoms at rest. Velocities are for the γ ray of 77.3 keV. The splitting has the sign of eQVzz, for the ground level's tabulated quadrupole moment Q of +547 mb (Stone, IAEA, INDC(NDS)-0833, 2021).", "At Au the isomer shift comes out as +8.69 mm/s.", "By Löwdin's projections in the DFT code, Au's d orbitals hold 9.71 electrons, and dxy + dx²−y² − (dxz + dyz)/2 − dz² is 0.00, with z along the axis of Vzz. These counts move charge from anions to cations, so they compare only between sites with like neighbours, and to about 0.03 electron. A positive imbalance makes Vzz more positive, but uneven p orbitals, which aren't counted, often outweigh it.", "The isomer shift is against a source in Pt, from the density at the nucleus by a straight line that is fitted to the measured shifts of 12 sites. It misses those by nearly a fifth of their range, so the shift isn't given as a value."]}, "run_times": {"this_property": ["r²SCAN single point with electric field gradients (10 atoms, 10×10×10 k-mesh): 75 s on 16 vCPUs (Intel Xeon).", "r²SCAN single point with electric field gradients on a coarser k-mesh as a check (10 atoms, 448 k-points): 1.7 min on 4 vCPUs (Intel Xeon).", "r²SCAN single point (10 atoms, 6×6×6 k-mesh): 19 s on 16 vCPUs (AMD EPYC).", "Together these used 32 vCPU-minutes."]}}